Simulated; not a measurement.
{"material": "HfNi₂Ga on BeTe(001)", "family": "metallic compounds on III–V and II–VI semiconductors", "design": {"semiconductor": "BeTe", "face": "(001)", "contact": "HfNi2Ga"}, "name": "HfNi₂Ga on BeTe(001)", "semiconductor": "BeTe", "semiconductor_face": "(001)", "contact": "HfNi2Ga", "contact_structure": "relaxed from COD 1523077", "contact_space_group": "Fm-3m", "spin": "none, so any magnetic order is left out", "terminating_element": null, "segregated_element": null, "method": "Periodic cells of alternating semiconductor and contact, each with two interfaces and its own orientation of the contact, which takes the strain. The learned potential PET-MAD chose each cell's endings and arrangement. Our DFT code then relaxed all but the semiconductor's middle in r²SCAN (PAW, 480 eV). A barrier joins r²SCAN's Fermi level to the bulk's HSE06 band edges through the electrostatic potential in that middle, with spin–orbit coupling in the valence edge. It and the interface energy are means of the cell's two interfaces. The interface energy is against the bulk semiconductor and the strained contact, whose strain energy is the learned potential's, at the chemical potentials given, which are in the middle of any range that is left free, and against the pure element for any added atoms. That with no reservoir has each cell at the potentials that favour it least, of those that the two crystals allow. A relaxation has settled once its forces are under 0.12 eV/Å and the next step promises under 0.03 eV, or once they are under 0.35 eV/Å and two steps have gained under 0.03 eV.", "check_against_measurements": {"summary": "This method failed its comparison with measurements on such contacts. Against 47 published barriers of cleanly laid contacts on III–V crystals, nearly all pure metals and two on an antimony-covered face, it was 0.30 eV off (root mean square), and 0.19 eV too low on average. The difference between two contacts on one crystal was 0.22 eV off, which is worse than the 0.17 eV of predicting none, though the difference between two semiconductors under one metal did beat that. These compounds, the ordered alloys and interface energies are unchecked. So these values are this method's, and aren't known to be a real contact's.", "properties": {}}, "notes": ["every interface is clean and at 0 K; the search lets the outer 3 to 4 Å of each crystal mix, which for a reactive metal can take up most or all of the contact, as that may be only 11 Å thick", "the search is short and can miss the lowest arrangement, and the barriers have no image lowering or band bending", "the k-mesh is shifted to leave out the zone's centre, so states at a band's very edge aren't sampled; a negative barrier means that the Fermi level lies in the band, and its size is rough", "VASP supplied the band edges' small steps from the k-mesh to the true extrema, and the spin–orbit shift", "the comparison with measurements above has no II–VI crystal; in a separate one, electron barriers on ZnS, ZnTe and CdTe were nearly 0.4 eV too low"], "caution": "Some of these results are doubtful; see the notes after them.", "electron_barrier_eV": 1.84, "hole_barrier_eV": 0.57, "hse06_band_gap_eV": 2.41, "interface_energy_J_per_m2": 0.61, "interface_energy_with_no_reservoir_J_per_m2": 1.12, "values_are": "means over the cells", "cells_without_a_result": 0, "barrier_standard_error_eV": 0.13, "barrier_standard_error_is": "from these cells' scatter", "chemical_potentials_against_the_elements_eV": {"Be": -0.47, "Te": -0.47, "Hf": -0.74, "Ni": -0.37, "Ga": -0.74}, "cells": [{"contact_face": "(100)", "contact_strains_percent": [-6.0, -6.0], "area_angstrom2": 64.1, "formula": "Be32Ga20Hf20Ni32Te36", "electron_barrier_eV": 1.71, "hole_barrier_eV": 0.7, "interface_energy_J_per_m2": 0.31, "k_mesh": [4, 4, 1], "largest_force_eV_per_angstrom": 0.023, "relaxation_settled": true, "thickest_mixed_layer_angstrom": 0.0, "contact_atoms": 72, "contact_atoms_over_3.6_angstrom_from_the_semiconductors": 56, "structure_from_the_learned_potential": {"lattice_angstrom": [[8.005, 0.0, 0.0], [0.0, 8.005, 0.0], [-2.021, -2.001, 40.893]], "species": ["Hf", "Hf", "Hf", "Hf", "Ga", "Ga", "Ga", "Ga", "Ni", "Ni", "Ni", "Ni", "Ni", "Ni", "Ni", "Ni", "Ga", "Ga", "Ga", "Ga", "Hf", "Hf", "Hf", "Hf", "Te", "Te", "Te", "Te", "Be", "Be", "Be", "Be", "Te", "Te", "Te", "Te", "Be", "Be", "Be", "Be", "Te", "Te", "Te", "Te", "Be", "Be", "Be", "Be", "Te", "Te", "Te", "Te", "Be", "Be", "Be", "Be", "Te", "Te", "Te", "Te", "Be", "Be", "Be", "Be", "Te", "Te", "Te", "Te", "Be", "Be", "Be", "Be", "Te", "Te", "Te", "Te", "Be", "Be", "Be", "Be", "Te", "Te", "Te", "Te", "Be", "Be", "Be", "Be", "Te", "Te", "Te", "Te", "Hf", "Hf", "Hf", "Hf", "Ga", "Ga", "Ga", "Ga", "Ni", "Ni", "Ni", "Ni", "Ni", "Ni", "Ni", "Ni", "Ga", "Ga", "Ga", "Ga", "Hf", "Hf", "Hf", "Hf", "Ni", "Ni", "Ni", "Ni", "Ni", "Ni", "Ni", "Ni", "Ga", "Ga", "Ga", "Ga", "Hf", "Hf", "Hf", "Hf", "Ni", "Ni", "Ni", "Ni", "Ni", "Ni", "Ni", "Ni"], "cartesian_positions_angstrom": [[2.014, 1.998, -17.164], [2.014, 6.003, -17.164], [6.017, 6.003, -17.164], [6.017, 1.998, -17.164], [4.015, 4.0, -17.082], [0.013, 8.002, -17.082], [0.013, 3.999, -17.083], [4.015, 8.002, -17.084], [0.013, 1.999, -15.459], [0.012, 6.003, -15.459], [4.015, 2.0, -15.459], [4.015, 6.004, -15.459], [2.013, 3.999, -15.413], [6.014, 3.999, -15.412], [6.014, 8.002, -15.409], [2.012, 8.002, -15.409], [2.013, 2.0, -14.093], [2.013, 6.0, -14.093], [6.016, 6.001, -14.093], [6.016, 2.0, -14.093], [0.013, 4.002, -13.577], [4.015, 8.004, -13.577], [4.015, 4.002, -13.577], [0.013, 8.004, -13.576], [4.006, 6.005, -11.33], [4.006, 2.003, -11.33], [8.008, 2.003, -11.33], [8.008, 6.005, -11.33], [6.006, 2.003, -9.908], [6.006, 6.006, -9.908], [2.003, 6.006, -9.908], [2.003, 2.003, -9.908], [6.006, 0.001, -8.496], [6.006, 4.003, -8.496], [2.004, 8.006, -8.497], [2.003, 4.003, -8.497], [4.004, 0.001, -7.073], [4.004, 4.004, -7.073], [8.006, 4.004, -7.073], [8.006, 0.001, -7.073], [4.004, 6.004, -5.662], [4.004, 2.001, -5.662], [0.001, 6.004, -5.661], [0.001, 2.001, -5.662], [6.004, 2.001, -4.245], [6.004, 6.004, -4.245], [2.001, 2.001, -4.245], [2.001, 6.004, -4.245], [6.004, 4.002, -2.83], [6.004, 8.005, -2.83], [2.001, 4.002, -2.83], [2.001, 8.005, -2.83], [0.0, 0.0, -1.415], [0.0, 4.002, -1.415], [4.002, 0.0, -1.415], [4.002, 4.002, -1.415], [0.0, 2.001, 0.0], [0.0, 6.004, 0.0], [4.002, 2.001, 0.0], [4.002, 6.004, 0.0], [2.001, 6.004, 1.415], [2.001, 2.001, 1.415], [6.004, 6.004, 1.415], [6.004, 2.001, 1.415], [2.001, 8.005, 2.83], [2.001, 4.002, 2.83], [6.004, 8.005, 2.83], [6.004, 4.002, 2.83], [4.002, 4.002, 4.245], [4.002, 0.0, 4.245], [8.005, 4.002, 4.245], [8.005, 0.0, 4.245], [4.0, 6.002, 5.66], [4.0, 2.0, 5.659], [0.001, 6.002, 5.659], [0.001, 2.0, 5.658], [6.002, 2.001, 7.072], [1.999, 6.004, 7.076], [1.999, 2.001, 7.074], [6.002, 6.001, 7.071], [2.0, 3.999, 8.495], [6.002, -0.005, 8.491], [6.003, 4.0, 8.494], [2.0, 8.005, 8.496], [8.001, -0.004, 9.907], [4.0, 3.999, 9.907], [4.001, -0.003, 9.907], [-0.002, 3.999, 9.907], [3.996, 5.998, 11.329], [-0.006, 5.998, 11.329], [-0.005, 1.997, 11.329], [3.995, 1.997, 11.329], [5.996, 5.998, 13.58], [5.996, 1.996, 13.582], [1.994, 1.994, 13.581], [1.993, 5.996, 13.582], [7.994, -0.007, 14.098], [3.997, -0.007, 14.098], [7.994, 3.995, 14.098], [3.997, 3.995, 14.098], [1.995, 7.984, 15.407], [1.995, 3.98, 15.409], [5.998, -0.002, 15.421], [5.998, 4.008, 15.42], [4.007, 5.996, 15.463], [7.997, 1.994, 15.464], [7.992, 5.996, 15.463], [4.005, 1.994, 15.464], [1.996, 5.993, 17.075], [1.996, 1.99, 17.079], [5.999, 1.994, 17.085], [5.999, 5.996, 17.094], [3.995, 7.996, 17.166], [-0.001, 7.996, 17.166], [3.996, 3.994, 17.166], [-0.002, 3.994, 17.166], [6.0, -0.002, 18.781], [6.0, 3.993, 18.782], [1.997, -0.004, 18.787], [1.997, 4.002, 18.786], [3.995, 1.993, 18.785], [3.99, 5.996, 18.787], [7.999, 1.993, 18.786], [8.004, 5.996, 18.787], [7.999, -0.005, 20.446], [7.999, 3.996, 20.446], [3.998, -0.005, 20.446], [3.998, 3.996, 20.446], [1.996, 5.999, 20.451], [1.996, 1.997, 20.447], [5.998, 5.999, 20.443], [5.998, 1.996, 20.448], [4.0, 6.002, 22.11], [3.998, 2.0, 22.113], [7.998, 6.002, 22.11], [8.0, 2.0, 22.113], [1.993, -0.002, 22.112], [1.993, 3.997, 22.112], [5.995, -0.006, 22.11], [5.995, 3.999, 22.11]]}, "structure_relaxed_in_r2scan": {"lattice_angstrom": [[8.005, 0.0, 0.0], [0.0, 8.005, 0.0], [-2.021, -2.003, 40.925]], "species": ["Hf", "Hf", "Hf", "Hf", "Ga", "Ga", "Ga", "Ga", "Ni", "Ni", "Ni", "Ni", "Ni", "Ni", "Ni", "Ni", "Ga", "Ga", "Ga", "Ga", "Hf", "Hf", "Hf", "Hf", "Te", "Te", "Te", "Te", "Be", "Be", "Be", "Be", "Te", "Te", "Te", "Te", "Be", "Be", "Be", "Be", "Te", "Te", "Te", "Te", "Be", "Be", "Be", "Be", "Te", "Te", "Te", "Te", "Be", "Be", "Be", "Be", "Te", "Te", "Te", "Te", "Be", "Be", "Be", "Be", "Te", "Te", "Te", "Te", "Be", "Be", "Be", "Be", "Te", "Te", "Te", "Te", "Be", "Be", "Be", "Be", "Te", "Te", "Te", "Te", "Be", "Be", "Be", "Be", "Te", "Te", "Te", "Te", "Hf", "Hf", "Hf", "Hf", "Ga", "Ga", "Ga", "Ga", "Ni", "Ni", "Ni", "Ni", "Ni", "Ni", "Ni", "Ni", "Ga", "Ga", "Ga", "Ga", "Hf", "Hf", "Hf", "Hf", "Ni", "Ni", "Ni", "Ni", "Ni", "Ni", "Ni", "Ni", "Ga", "Ga", "Ga", "Ga", "Hf", "Hf", "Hf", "Hf", "Ni", "Ni", "Ni", "Ni", "Ni", "Ni", "Ni", "Ni"], "cartesian_positions_angstrom": [[2.014, 2.0, -17.147], [2.014, 6.002, -17.147], [6.018, 6.002, -17.147], [6.018, 2.0, -17.147], [4.016, 4.001, -17.077], [0.014, 8.003, -17.076], [0.014, 4.001, -17.079], [4.016, 8.003, -17.08], [0.013, 2.001, -15.487], [0.013, 6.004, -15.487], [4.015, 2.0, -15.488], [4.015, 6.005, -15.488], [2.013, 4.0, -15.416], [6.017, 4.0, -15.416], [6.015, 8.003, -15.416], [2.014, 8.003, -15.416], [2.014, 2.0, -14.071], [2.014, 6.002, -14.071], [6.016, 6.002, -14.071], [6.016, 2.0, -14.071], [0.012, 4.002, -13.589], [4.015, 8.004, -13.589], [4.015, 4.002, -13.59], [0.012, 8.004, -13.59], [4.008, 6.004, -11.343], [4.008, 2.002, -11.343], [8.011, 2.001, -11.343], [8.011, 6.004, -11.343], [6.009, 2.002, -9.903], [6.009, 6.004, -9.903], [2.007, 6.004, -9.903], [2.007, 2.002, -9.903], [6.007, 0.001, -8.497], [6.007, 4.003, -8.497], [2.005, 8.006, -8.497], [2.005, 4.003, -8.497], [4.005, 0.001, -7.077], [4.005, 4.003, -7.077], [8.008, 4.003, -7.077], [8.008, 0.001, -7.077], [4.003, 6.004, -5.662], [4.003, 2.002, -5.662], [0.0, 6.004, -5.662], [0.0, 2.002, -5.662], [6.004, 2.001, -4.245], [6.004, 6.004, -4.245], [2.001, 2.001, -4.245], [2.001, 6.004, -4.245], [6.004, 4.002, -2.83], [6.004, 8.005, -2.83], [2.001, 4.002, -2.83], [2.001, 8.005, -2.83], [0.0, 0.0, -1.415], [0.0, 4.002, -1.415], [4.002, 0.0, -1.415], [4.002, 4.002, -1.415], [0.0, 2.001, 0.0], [0.0, 6.004, 0.0], [4.002, 2.001, 0.0], [4.002, 6.004, 0.0], [2.001, 6.004, 1.415], [2.001, 2.001, 1.415], [6.004, 6.004, 1.415], [6.004, 2.001, 1.415], [2.001, 8.005, 2.83], [2.001, 4.002, 2.83], [6.004, 8.005, 2.83], [6.004, 4.002, 2.83], [4.002, 4.002, 4.245], [4.002, 0.0, 4.245], [8.005, 4.002, 4.245], [8.005, 0.0, 4.245], [4.002, 6.003, 5.661], [4.0, 2.001, 5.662], [-0.003, 6.003, 5.662], [-0.002, 2.001, 5.662], [6.002, 1.998, 7.076], [1.999, 6.001, 7.074], [1.999, 1.999, 7.076], [6.002, 6.001, 7.077], [1.999, 4.0, 8.496], [6.002, -0.003, 8.498], [6.001, 3.998, 8.496], [1.999, 8.001, 8.495], [8.003, -0.006, 9.903], [4.0, 3.997, 9.902], [4.0, -0.005, 9.902], [-0.002, 3.997, 9.902], [4.0, 5.998, 11.342], [-0.002, 5.997, 11.342], [-0.003, 1.995, 11.342], [4.001, 1.995, 11.342], [6.0, 5.997, 13.588], [6.0, 1.995, 13.588], [1.998, 1.991, 13.588], [1.998, 5.993, 13.589], [8.002, -0.008, 14.069], [3.998, -0.008, 14.069], [8.002, 3.994, 14.069], [3.998, 3.994, 14.069], [1.997, 7.983, 15.416], [1.997, 3.982, 15.416], [6.0, 0.0, 15.412], [6.0, 4.005, 15.412], [3.999, 5.996, 15.486], [8.003, 1.993, 15.486], [8.001, 5.996, 15.486], [3.999, 1.993, 15.486], [1.998, 5.993, 17.073], [1.998, 1.99, 17.075], [6.0, 1.995, 17.074], [6.0, 5.997, 17.078], [4.001, 7.996, 17.143], [-0.005, 7.996, 17.143], [4.0, 3.994, 17.143], [-0.005, 3.994, 17.143], [6.001, -0.003, 18.788], [6.001, 3.995, 18.788], [1.998, -0.007, 18.785], [1.998, 3.998, 18.785], [3.997, 1.992, 18.786], [3.994, 5.995, 18.786], [8.0, 1.992, 18.786], [8.003, 5.995, 18.786], [8.0, -0.006, 20.459], [8.0, 3.996, 20.459], [3.997, -0.006, 20.459], [3.997, 3.996, 20.459], [1.996, 5.997, 20.462], [1.996, 1.995, 20.458], [5.999, 5.998, 20.456], [5.999, 1.995, 20.461], [4.001, 6.0, 22.132], [3.997, 1.998, 22.132], [7.998, 6.0, 22.132], [8.002, 1.998, 22.132], [1.994, -0.005, 22.134], [1.994, 3.994, 22.134], [5.997, -0.008, 22.132], [5.997, 3.998, 22.132]]}}, {"contact_face": "(110)", "contact_strains_percent": [-0.3, -6.0], "area_angstrom2": 96.1, "formula": "Be48Ga28Hf29Ni53Te54", "electron_barrier_eV": 2.09, "hole_barrier_eV": 0.32, "interface_energy_J_per_m2": 0.61, "k_mesh": [4, 2, 1], "largest_force_eV_per_angstrom": 0.065, "relaxation_settled": true, "thickest_mixed_layer_angstrom": 2.8, "contact_atoms": 110, "contact_atoms_over_3.6_angstrom_from_the_semiconductors": 73, "structure_from_the_learned_potential": {"lattice_angstrom": [[8.005, 0.0, 0.0], [0.0, 12.007, 0.0], [0.1, 1.976, 40.912]], "species": ["Ga", "Ga", "Ni", "Ga", "Ni", "Ni", "Ga", "Ni", "Ni", "Hf", "Hf", "Hf", "Hf", "Ni", "Ni", "Ni", "Be", "Ni", "Ga", "Ni", "Ga", "Ga", "Ga", "Ni", "Hf", "Hf", "Ni", "Ni", "Hf", "Be", "Ni", "Ni", "Hf", "Te", "Te", "Hf", "Te", "Te", "Te", "Te", "Be", "Be", "Be", "Be", "Te", "Te", "Te", "Te", "Te", "Te", "Be", "Be", "Be", "Be", "Be", "Be", "Te", "Te", "Te", "Te", "Te", "Te", "Be", "Be", "Be", "Be", "Be", "Be", "Te", "Te", "Te", "Te", "Te", "Te", "Be", "Be", "Be", "Be", "Be", "Be", "Te", "Te", "Te", "Te", "Te", "Te", "Be", "Be", "Be", "Be", "Be", "Be", "Te", "Te", "Te", "Te", "Te", "Te", "Be", "Be", "Be", "Be", "Be", "Be", "Te", "Te", "Te", "Te", "Te", "Te", "Be", "Be", "Be", "Be", "Be", "Be", "Te", "Te", "Te", "Te", "Te", "Te", "Be", "Be", "Be", "Be", "Be", "Te", "Te", "Te", "Te", "Te", "Te", "Ni", "Hf", "Hf", "Hf", "Hf", "Ni", "Ni", "Ni", "Ga", "Be", "Ga", "Ga", "Ga", "Ni", "Ni", "Ni", "Ni", "Ni", "Ni", "Ni", "Ni", "Ga", "Hf", "Hf", "Ga", "Ga", "Ga", "Hf", "Hf", "Ni", "Ni", "Ni", "Ni", "Ni", "Ni", "Hf", "Hf", "Hf", "Hf", "Ga", "Ga", "Ga", "Ga", "Ni", "Ni", "Ni", "Ni", "Ni", "Ni", "Ni", "Ni", "Hf", "Hf", "Hf", "Hf", "Ga", "Ga", "Ga", "Ga", "Ni", "Ni", "Ni", "Ni", "Ni", "Ni", "Ni", "Ni", "Hf", "Hf", "Hf", "Hf", "Ga", "Ga", "Ga", "Ga", "Ni", "Ni", "Ni", "Ni"], "cartesian_positions_angstrom": [[7.921, 10.193, -16.4], [3.94, 4.15, -16.093], [1.838, 5.618, -16.143], [3.926, 10.2, -16.268], [2.012, 8.761, -16.349], [5.862, 11.623, -16.287], [7.943, 4.105, -15.84], [1.95, 11.555, -16.33], [5.873, 8.83, -16.355], [3.813, 1.367, -16.106], [4.014, 7.028, -16.042], [7.913, 7.3, -16.015], [7.982, 1.21, -16.072], [6.043, 5.499, -15.785], [5.904, 2.916, -15.442], [1.954, 3.302, -14.945], [2.854, 5.157, -14.278], [3.946, 8.843, -14.239], [1.962, 7.35, -14.158], [3.908, 11.568, -14.221], [6.006, 7.402, -14.101], [5.896, 1.01, -14.044], [1.944, 1.058, -14.04], [0.522, 5.333, -13.839], [1.6, 10.148, -14.065], [6.292, 10.217, -14.015], [7.825, 2.686, -13.712], [3.986, 2.595, -13.676], [5.701, 4.51, -13.484], [4.009, 6.782, -13.296], [8.005, 8.025, -13.093], [7.954, 0.186, -13.038], [1.944, 3.796, -12.261], [4.041, 10.083, -12.057], [7.916, 10.039, -11.586], [2.079, 11.95, -11.417], [0.015, 6.048, -11.399], [7.905, 2.026, -11.216], [4.063, 2.018, -11.203], [4.015, 5.839, -11.163], [1.944, 6.08, -9.779], [6.041, 5.988, -9.734], [2.015, 2.129, -9.689], [5.989, 2.002, -9.592], [6.023, 8.054, -8.602], [2.007, 8.117, -8.591], [6.0, 11.902, -8.576], [2.006, 0.004, -8.514], [6.022, 4.02, -8.365], [1.971, 4.091, -8.372], [4.015, 7.983, -7.197], [0.007, 7.993, -7.186], [7.918, -0.015, -7.113], [4.088, -0.011, -7.107], [4.013, 4.028, -6.97], [7.985, 4.017, -6.937], [3.999, 1.983, -5.656], [4.002, 6.038, -5.644], [4.005, 9.988, -5.691], [0.003, 1.971, -5.648], [0.003, 6.041, -5.637], [0.001, 9.996, -5.686], [6.004, 10.006, -4.245], [6.004, 2.001, -4.245], [6.004, 6.004, -4.245], [2.001, 10.006, -4.245], [2.001, 2.001, -4.245], [2.001, 6.004, -4.245], [6.004, 12.007, -2.83], [6.004, 4.002, -2.83], [6.004, 8.005, -2.83], [2.001, 12.007, -2.83], [2.001, 4.002, -2.83], [2.001, 8.005, -2.83], [0.0, 8.005, -1.415], [0.0, 0.0, -1.415], [0.0, 4.002, -1.415], [4.002, 8.005, -1.415], [4.002, 0.0, -1.415], [4.002, 4.002, -1.415], [0.0, 10.006, 0.0], [0.0, 2.001, 0.0], [0.0, 6.004, 0.0], [4.002, 10.006, 0.0], [4.002, 2.001, 0.0], [4.002, 6.004, 0.0], [2.001, 6.004, 1.415], [2.001, 10.006, 1.415], [2.001, 2.001, 1.415], [6.004, 6.004, 1.415], [6.004, 10.006, 1.415], [6.004, 2.001, 1.415], [2.001, 8.005, 2.83], [2.001, 12.007, 2.83], [2.001, 4.002, 2.83], [6.004, 8.005, 2.83], [6.004, 12.007, 2.83], [6.004, 4.002, 2.83], [4.002, 4.002, 4.245], [4.002, 8.005, 4.245], [4.002, 0.0, 4.245], [8.005, 4.002, 4.245], [8.005, 8.005, 4.245], [8.005, 0.0, 4.245], [4.0, 6.006, 5.674], [4.001, 9.98, 5.661], [4.001, 2.024, 5.633], [-0.0, 6.006, 5.688], [-0.001, 9.973, 5.657], [8.002, 2.024, 5.636], [6.003, 9.955, 7.069], [1.998, 9.956, 7.069], [2.003, 2.124, 7.045], [5.995, 2.124, 7.046], [5.983, 5.932, 7.128], [2.017, 5.933, 7.128], [1.996, 0.03, 8.329], [6.008, 0.03, 8.328], [5.984, 7.97, 8.589], [2.016, 7.971, 8.59], [1.884, 4.007, 8.6], [6.107, 4.005, 8.606], [4.002, -0.008, 9.678], [-0.0, 12.032, 9.683], [3.993, 3.724, 9.546], [8.001, 8.032, 9.965], [3.998, 7.973, 10.072], [3.995, 10.175, 11.212], [-0.007, 10.199, 11.211], [3.994, 1.849, 11.174], [7.998, 1.817, 11.36], [4.003, 6.19, 11.802], [8.008, 6.279, 11.787], [8.003, 3.945, 12.908], [5.967, 11.96, 12.87], [2.029, 11.94, 12.884], [1.953, 5.891, 13.842], [6.056, 5.902, 13.84], [8.013, 10.269, 13.686], [4.003, 10.234, 13.688], [4.009, 1.769, 13.631], [5.938, 3.229, 13.807], [8.004, 1.723, 13.695], [2.071, 3.216, 13.783], [2.018, 8.84, 13.951], [5.99, 8.832, 13.939], [8.009, 7.589, 14.1], [4.002, 7.515, 14.135], [6.059, 1.315, 15.087], [1.949, 1.3, 15.07], [2.005, 10.822, 15.227], [6.005, 10.839, 15.183], [2.008, 7.462, 16.113], [6.006, 7.44, 16.142], [4.003, 12.111, 15.42], [8.033, 3.089, 15.796], [3.989, 3.046, 15.876], [4.008, 6.049, 16.11], [8.008, 12.096, 15.56], [8.011, 6.077, 16.074], [4.034, 9.238, 16.073], [7.985, 9.273, 16.038], [6.0, 4.659, 16.221], [2.018, 4.673, 16.235], [4.013, 10.328, 18.401], [4.004, 4.548, 18.196], [8.005, 10.489, 18.346], [8.021, 4.341, 17.996], [1.907, 6.093, 18.397], [2.078, -0.032, 17.682], [6.121, 6.041, 18.413], [5.94, -0.098, 17.649], [5.998, 3.001, 18.036], [6.002, 8.994, 18.25], [2.032, 3.038, 18.12], [2.019, 9.03, 18.163], [8.009, 7.742, 18.011], [8.016, 1.498, 18.03], [4.017, 7.545, 18.193], [4.011, 1.632, 18.087], [2.017, 7.318, 20.847], [2.002, 1.388, 19.906], [6.014, 7.401, 20.802], [6.029, 1.268, 19.778], [7.936, 2.965, 20.237], [8.076, 8.962, 20.406], [4.1, 2.928, 20.358], [3.96, 9.004, 20.493], [4.016, 0.023, 20.124], [4.012, 6.02, 20.435], [8.017, 0.038, 20.287], [8.024, 6.006, 20.617], [6.005, 4.677, 20.702], [6.028, 10.626, 20.129], [2.028, 4.559, 20.529], [1.994, 10.723, 20.003], [8.02, 4.254, 22.395], [8.015, 10.59, 22.516], [4.016, 4.506, 22.435], [4.051, 10.387, 22.727], [5.91, 0.148, 22.324], [6.126, 5.961, 22.924], [2.14, 0.079, 22.322], [1.919, 5.846, 22.894], [2.016, 9.062, 22.678], [2.011, 2.984, 22.464], [6.052, 9.063, 22.64], [6.019, 3.058, 22.641], [4.018, 1.814, 22.789], [3.991, 7.49, 22.623], [8.02, 1.608, 22.575], [8.044, 7.695, 22.767]]}, "structure_relaxed_in_r2scan": {"lattice_angstrom": [[8.005, 0.0, 0.0], [0.0, 12.007, 0.0], [0.111, 1.993, 40.889]], "species": ["Ga", "Ga", "Ni", "Ga", "Ni", "Ni", "Ga", "Ni", "Ni", "Hf", "Hf", "Hf", "Hf", "Ni", "Ni", "Ni", "Be", "Ni", "Ga", "Ni", "Ga", "Ga", "Ga", "Ni", "Hf", "Hf", "Ni", "Ni", "Hf", "Be", "Ni", "Ni", "Hf", "Te", "Te", "Hf", "Te", "Te", "Te", "Te", "Be", "Be", "Be", "Be", "Te", "Te", "Te", "Te", "Te", "Te", "Be", "Be", "Be", "Be", "Be", "Be", "Te", "Te", "Te", "Te", "Te", "Te", "Be", "Be", "Be", "Be", "Be", "Be", "Te", "Te", "Te", "Te", "Te", "Te", "Be", "Be", "Be", "Be", "Be", "Be", "Te", "Te", "Te", "Te", "Te", "Te", "Be", "Be", "Be", "Be", "Be", "Be", "Te", "Te", "Te", "Te", "Te", "Te", "Be", "Be", "Be", "Be", "Be", "Be", "Te", "Te", "Te", "Te", "Te", "Te", "Be", "Be", "Be", "Be", "Be", "Be", "Te", "Te", "Te", "Te", "Te", "Te", "Be", "Be", "Be", "Be", "Be", "Te", "Te", "Te", "Te", "Te", "Te", "Ni", "Hf", "Hf", "Hf", "Hf", "Ni", "Ni", "Ni", "Ga", "Be", "Ga", "Ga", "Ga", "Ni", "Ni", "Ni", "Ni", "Ni", "Ni", "Ni", "Ni", "Ga", "Hf", "Hf", "Ga", "Ga", "Ga", "Hf", "Hf", "Ni", "Ni", "Ni", "Ni", "Ni", "Ni", "Hf", "Hf", "Hf", "Hf", "Ga", "Ga", "Ga", "Ga", "Ni", "Ni", "Ni", "Ni", "Ni", "Ni", "Ni", "Ni", "Hf", "Hf", "Hf", "Hf", "Ga", "Ga", "Ga", "Ga", "Ni", "Ni", "Ni", "Ni", "Ni", "Ni", "Ni", "Ni", "Hf", "Hf", "Hf", "Hf", "Ga", "Ga", "Ga", "Ga", "Ni", "Ni", "Ni", "Ni"], "cartesian_positions_angstrom": [[7.908, 10.154, -16.369], [3.925, 4.142, -16.143], [1.84, 5.607, -16.156], [3.9, 10.197, -16.281], [2.029, 8.717, -16.352], [5.826, 11.626, -16.222], [7.919, 4.135, -15.863], [1.919, 11.559, -16.308], [5.843, 8.825, -16.313], [3.772, 1.373, -16.084], [3.989, 7.031, -16.098], [7.91, 7.303, -16.006], [7.961, 1.247, -15.993], [6.002, 5.494, -15.924], [5.885, 2.898, -15.482], [1.935, 3.297, -14.975], [2.898, 5.127, -14.291], [3.958, 8.838, -14.259], [1.99, 7.313, -14.137], [3.89, 11.557, -14.197], [5.985, 7.368, -14.12], [5.869, 1.016, -14.012], [1.937, 1.054, -14.033], [0.58, 5.314, -13.827], [1.607, 10.121, -14.077], [6.305, 10.206, -14.005], [7.811, 2.723, -13.697], [3.962, 2.623, -13.688], [5.744, 4.534, -13.544], [4.024, 6.791, -13.288], [8.007, 8.039, -13.135], [7.938, 0.159, -13.046], [1.968, 3.761, -12.257], [4.079, 10.064, -12.058], [7.981, 10.01, -11.575], [2.112, 11.965, -11.463], [-0.006, 6.039, -11.433], [7.903, 2.007, -11.221], [4.113, 2.019, -11.21], [3.999, 5.837, -11.172], [1.923, 6.071, -9.793], [6.029, 5.981, -9.754], [2.018, 2.133, -9.672], [6.011, 2.005, -9.572], [6.018, 8.046, -8.604], [1.996, 8.095, -8.582], [6.004, 11.9, -8.561], [2.016, 0.004, -8.539], [6.029, 4.032, -8.361], [1.971, 4.092, -8.378], [4.012, 7.977, -7.19], [-0.003, 7.986, -7.174], [7.926, -0.002, -7.105], [4.089, 0.002, -7.097], [4.016, 4.032, -6.97], [7.991, 4.02, -6.931], [3.998, 1.99, -5.658], [4.001, 6.042, -5.645], [4.002, 9.99, -5.698], [0.005, 1.975, -5.646], [0.002, 6.045, -5.634], [0.004, 9.995, -5.693], [6.004, 10.006, -4.245], [6.004, 2.001, -4.245], [6.004, 6.004, -4.245], [2.001, 10.006, -4.245], [2.001, 2.001, -4.245], [2.001, 6.004, -4.245], [6.004, 12.007, -2.83], [6.004, 4.002, -2.83], [6.004, 8.005, -2.83], [2.001, 12.007, -2.83], [2.001, 4.002, -2.83], [2.001, 8.005, -2.83], [0.0, 8.005, -1.415], [0.0, 0.0, -1.415], [0.0, 4.002, -1.415], [4.002, 8.005, -1.415], [4.002, 0.0, -1.415], [4.002, 4.002, -1.415], [0.0, 10.006, 0.0], [0.0, 2.001, 0.0], [0.0, 6.004, 0.0], [4.002, 10.006, 0.0], [4.002, 2.001, 0.0], [4.002, 6.004, 0.0], [2.001, 6.004, 1.415], [2.001, 10.006, 1.415], [2.001, 2.001, 1.415], [6.004, 6.004, 1.415], [6.004, 10.006, 1.415], [6.004, 2.001, 1.415], [2.001, 8.005, 2.83], [2.001, 12.007, 2.83], [2.001, 4.002, 2.83], [6.004, 8.005, 2.83], [6.004, 12.007, 2.83], [6.004, 4.002, 2.83], [4.002, 4.002, 4.245], [4.002, 8.005, 4.245], [4.002, 0.0, 4.245], [8.005, 4.002, 4.245], [8.005, 8.005, 4.245], [8.005, 0.0, 4.245], [4.003, 6.009, 5.68], [4.003, 9.982, 5.664], [4.002, 2.024, 5.633], [0.001, 6.007, 5.693], [-0.0, 9.975, 5.661], [8.005, 2.028, 5.636], [6.006, 9.961, 7.07], [1.999, 9.962, 7.069], [2.007, 2.118, 7.039], [5.998, 2.117, 7.038], [5.988, 5.934, 7.119], [2.018, 5.935, 7.119], [1.991, 0.035, 8.334], [6.012, 0.035, 8.334], [5.991, 7.972, 8.59], [2.015, 7.973, 8.59], [1.896, 4.009, 8.591], [6.111, 4.009, 8.59], [4.001, 0.015, 9.678], [-0.0, 12.047, 9.701], [4.004, 3.754, 9.551], [8.006, 8.041, 9.968], [4.004, 7.986, 10.056], [4.003, 10.194, 11.209], [-0.001, 10.204, 11.233], [4.0, 1.872, 11.18], [8.004, 1.849, 11.381], [4.005, 6.213, 11.814], [8.011, 6.29, 11.808], [8.011, 3.972, 12.993], [5.95, 11.974, 12.861], [2.056, 11.955, 12.883], [1.953, 5.863, 13.863], [6.061, 5.873, 13.858], [8.013, 10.31, 13.695], [4.004, 10.22, 13.672], [4.008, 1.793, 13.625], [5.919, 3.203, 13.764], [8.005, 1.712, 13.74], [2.096, 3.192, 13.747], [2.013, 8.86, 13.94], [6.002, 8.854, 13.93], [8.011, 7.583, 14.12], [4.007, 7.528, 14.149], [6.078, 1.336, 15.128], [1.935, 1.315, 15.107], [2.002, 10.846, 15.237], [6.016, 10.873, 15.185], [2.01, 7.477, 16.049], [6.006, 7.454, 16.067], [4.004, 12.128, 15.384], [8.03, 3.115, 15.808], [3.992, 2.992, 15.915], [4.008, 6.032, 16.096], [8.013, 12.135, 15.699], [8.014, 6.077, 16.122], [4.036, 9.286, 16.046], [7.982, 9.29, 16.026], [5.993, 4.614, 16.256], [2.026, 4.636, 16.271], [4.012, 10.306, 18.414], [4.003, 4.486, 18.218], [8.004, 10.508, 18.342], [8.018, 4.392, 18.139], [1.968, 6.121, 18.348], [2.125, -0.054, 17.708], [6.053, 6.073, 18.347], [5.888, -0.127, 17.657], [6.03, 2.97, 18.064], [6.02, 9.0, 18.287], [1.992, 2.985, 18.117], [1.999, 9.036, 18.168], [8.006, 7.735, 18.017], [8.01, 1.41, 18.052], [4.016, 7.625, 18.072], [4.016, 1.623, 18.139], [1.994, 7.29, 20.821], [2.019, 1.348, 19.932], [6.03, 7.403, 20.717], [6.014, 1.217, 19.796], [7.94, 2.864, 20.278], [8.08, 8.943, 20.41], [4.091, 2.906, 20.352], [3.952, 8.923, 20.451], [4.019, -0.012, 20.204], [4.007, 5.998, 20.42], [8.01, -0.004, 20.279], [8.016, 5.98, 20.527], [6.012, 4.636, 20.573], [6.008, 10.559, 20.271], [2.006, 4.533, 20.424], [2.011, 10.679, 20.092], [8.007, 4.261, 22.37], [7.992, 10.548, 22.492], [4.018, 4.496, 22.423], [4.045, 10.459, 22.55], [5.967, 0.208, 22.359], [6.131, 5.958, 22.84], [2.062, 0.12, 22.346], [1.902, 5.83, 22.847], [2.017, 9.075, 22.622], [2.015, 2.984, 22.391], [6.03, 9.06, 22.603], [5.998, 3.081, 22.655], [4.008, 1.815, 22.777], [3.983, 7.465, 22.604], [8.013, 1.739, 22.764], [8.039, 7.684, 22.778]]}}, {"contact_face": "(110)", "contact_strains_percent": [-0.3, -6.0], "area_angstrom2": 96.1, "formula": "Be48Ga24Hf26Ni48Te54", "electron_barrier_eV": 1.71, "hole_barrier_eV": 0.7, "interface_energy_J_per_m2": 0.92, "k_mesh": [6, 2, 1], "largest_force_eV_per_angstrom": 0.101, "relaxation_settled": true, "thickest_mixed_layer_angstrom": 2.3, "contact_atoms": 98, "contact_atoms_over_3.6_angstrom_from_the_semiconductors": 63, "structure_from_the_learned_potential": {"lattice_angstrom": [[4.002, 4.002, 0.0], [-12.007, 12.007, 0.0], [1.966, 1.595, 38.91]], "species": ["Ga", "Ga", "Hf", "Ga", "Ga", "Hf", "Ni", "Hf", "Ni", "Ni", "Hf", "Ni", "Ni", "Ni", "Ni", "Ni", "Be", "Ga", "Ni", "Ni", "Ni", "Ga", "Ga", "Ni", "Ni", "Ga", "Ni", "Hf", "Ni", "Hf", "Hf", "Ni", "Be", "Hf", "Hf", "Te", "Te", "Te", "Te", "Te", "Te", "Be", "Be", "Be", "Be", "Te", "Te", "Te", "Te", "Te", "Te", "Be", "Be", "Be", "Be", "Be", "Be", "Te", "Te", "Te", "Te", "Te", "Te", "Be", "Be", "Be", "Be", "Be", "Be", "Te", "Te", "Te", "Te", "Te", "Te", "Be", "Be", "Be", "Be", "Be", "Be", "Te", "Te", "Te", "Te", "Te", "Te", "Be", "Be", "Be", "Be", "Be", "Be", "Te", "Te", "Te", "Te", "Te", "Te", "Be", "Be", "Be", "Be", "Be", "Be", "Te", "Te", "Te", "Te", "Te", "Te", "Be", "Be", "Be", "Be", "Be", "Be", "Te", "Te", "Te", "Te", "Te", "Te", "Be", "Be", "Be", "Be", "Be", "Te", "Te", "Te", "Te", "Te", "Te", "Hf", "Be", "Hf", "Hf", "Hf", "Hf", "Ni", "Ni", "Ni", "Ni", "Ga", "Ga", "Ga", "Ni", "Ga", "Ni", "Ni", "Ni", "Ni", "Ni", "Ni", "Ni", "Ni", "Ni", "Ni", "Ni", "Ga", "Ga", "Ga", "Hf", "Hf", "Ga", "Hf", "Hf", "Ga", "Ga", "Ga", "Ga", "Ni", "Ni", "Ni", "Ni", "Hf", "Hf", "Hf", "Hf", "Ni", "Ni", "Ni", "Ni", "Ga", "Ga", "Ga", "Ga", "Ni", "Ni", "Ni", "Ni", "Hf", "Hf", "Hf", "Hf", "Ni", "Ni", "Ni", "Ni"], "cartesian_positions_angstrom": [[-3.785, 8.789, -16.185], [-0.773, 5.759, -16.033], [-8.718, 9.721, -16.292], [-6.788, 11.717, -16.171], [2.125, 2.652, -16.127], [-2.913, 3.886, -16.124], [-7.286, 14.113, -16.216], [-5.643, 6.684, -16.179], [-9.295, 12.257, -16.195], [1.564, 5.241, -16.007], [0.091, 0.601, -15.98], [-6.178, 9.332, -15.87], [-4.273, 11.186, -15.994], [-0.286, 3.305, -15.926], [-1.443, 8.124, -15.478], [-3.137, 6.458, -15.421], [-5.267, 10.385, -14.116], [-1.352, 2.265, -14.056], [-1.714, 4.783, -13.991], [-4.866, 7.986, -13.986], [-5.78, 12.639, -14.13], [-10.127, 11.162, -14.126], [-7.289, 8.243, -14.066], [-2.876, 9.776, -14.086], [1.172, 1.61, -13.98], [-4.265, 5.221, -13.751], [0.232, 6.768, -13.809], [-8.29, 13.395, -13.957], [-7.602, 10.758, -13.838], [0.908, 4.116, -13.662], [-2.35, 7.31, -13.088], [3.669, 3.975, -13.083], [-5.789, 6.642, -12.494], [-2.133, 3.906, -11.674], [-6.112, 11.873, -11.749], [-4.118, 9.599, -11.84], [-0.082, 5.874, -11.386], [0.103, 1.961, -11.391], [-8.066, 9.867, -11.405], [-8.067, 14.156, -11.207], [-4.004, 5.962, -10.946], [2.055, 5.94, -9.75], [-10.02, 10.131, -9.835], [1.983, 1.99, -9.795], [-1.693, 10.008, -9.199], [-5.975, 12.02, -8.655], [-1.997, 3.984, -8.551], [-6.001, 8.177, -8.53], [-2.041, 7.862, -8.459], [1.994, 3.967, -8.445], [-9.998, 12.048, -8.429], [-7.959, 8.012, -7.131], [-0.05, 7.996, -7.089], [-4.033, 8.026, -7.047], [-7.931, 12.002, -7.117], [-0.036, 4.003, -7.07], [4.008, 3.996, -7.014], [-8.005, 10.015, -5.687], [-7.991, 13.988, -5.665], [-4.001, 5.992, -5.652], [-4.011, 10.039, -5.663], [-0.004, 2.003, -5.656], [0.004, 5.994, -5.664], [-2.001, 10.006, -4.245], [-6.004, 10.006, -4.245], [2.001, 6.004, -4.245], [-2.001, 6.004, -4.245], [-6.004, 14.008, -4.245], [2.001, 2.001, -4.245], [-6.004, 8.005, -2.83], [-6.004, 12.007, -2.83], [-2.001, 4.002, -2.83], [-2.001, 8.005, -2.83], [-10.006, 12.007, -2.83], [2.001, 4.002, -2.83], [0.0, 8.005, -1.415], [-4.002, 8.005, -1.415], [4.002, 4.002, -1.415], [0.0, 4.002, -1.415], [-4.002, 12.007, -1.415], [-8.005, 12.007, -1.415], [-4.002, 6.004, 0.0], [-4.002, 10.006, 0.0], [0.0, 2.001, 0.0], [0.0, 6.004, 0.0], [-8.005, 10.006, 0.0], [-8.005, 14.008, 0.0], [2.001, 6.004, 1.415], [-2.001, 6.004, 1.415], [-6.004, 14.008, 1.415], [2.001, 2.001, 1.415], [-2.001, 10.006, 1.415], [-6.004, 10.006, 1.415], [-2.001, 4.002, 2.83], [-2.001, 8.005, 2.83], [-10.006, 12.007, 2.83], [2.001, 4.002, 2.83], [-6.004, 8.005, 2.83], [-6.004, 12.007, 2.83], [4.002, 4.002, 4.245], [0.0, 4.002, 4.245], [-4.002, 12.007, 4.245], [-8.005, 12.007, 4.245], [0.0, 8.005, 4.245], [-4.002, 8.005, 4.245], [-0.009, 2.002, 5.654], [-0.016, 6.02, 5.664], [-8.014, 9.998, 5.659], [-8.024, 13.998, 5.665], [-3.998, 6.012, 5.671], [-3.977, 9.994, 5.655], [-10.03, 10.05, 7.067], [-5.993, 9.938, 7.021], [1.987, 5.941, 7.076], [-2.0, 6.047, 7.097], [-5.986, 5.995, 7.081], [1.967, 2.054, 7.109], [-5.949, 11.965, 8.357], [-2.008, 4.023, 8.456], [2.126, 3.99, 8.509], [-10.086, 12.018, 8.564], [-2.034, 8.077, 8.594], [-5.941, 7.964, 8.534], [-7.966, 11.846, 9.603], [0.091, 4.043, 9.681], [-3.997, 11.88, 9.773], [-3.966, 4.112, 9.89], [-4.017, 8.046, 10.107], [0.127, 6.035, 11.09], [-8.165, 9.908, 11.011], [-8.023, 13.541, 11.44], [0.16, 2.253, 11.45], [-4.395, 10.151, 11.463], [-3.836, 6.036, 11.517], [-10.329, 11.729, 11.719], [2.079, 5.721, 12.496], [-0.8, 5.311, 13.729], [-6.76, 11.231, 13.251], [-3.765, 8.222, 13.628], [2.166, 2.335, 13.754], [-7.184, 13.815, 13.885], [-0.438, 2.749, 14.036], [-4.22, 10.827, 13.984], [-3.394, 5.692, 14.056], [-5.831, 6.28, 13.968], [-8.773, 9.281, 13.816], [0.173, 0.26, 14.168], [-9.31, 11.791, 14.058], [-2.841, 3.291, 14.176], [-6.325, 8.699, 14.133], [-1.244, 7.87, 14.224], [1.714, 4.785, 14.335], [-7.66, 10.432, 15.583], [-2.882, 9.244, 15.898], [-1.715, 4.365, 15.984], [1.282, 1.297, 16.059], [0.102, 6.177, 16.05], [-5.936, 12.155, 15.565], [-4.761, 7.334, 15.874], [3.18, 3.23, 16.151], [-2.346, 6.777, 16.077], [-5.262, 9.779, 16.053], [-8.306, 12.836, 16.063], [-10.208, 10.702, 16.211], [-7.381, 7.874, 16.258], [0.684, 3.733, 16.258], [-1.303, 1.79, 16.41], [-4.308, 4.774, 16.39], [-5.871, 6.314, 18.302], [-8.818, 9.275, 18.355], [0.158, 0.261, 18.421], [-2.843, 3.262, 18.441], [-6.329, 8.765, 18.559], [-9.332, 11.785, 18.422], [-0.356, 2.82, 18.622], [-3.467, 5.685, 18.72], [-6.812, 11.25, 17.999], [2.14, 2.283, 18.368], [-0.927, 5.329, 18.291], [-3.803, 8.233, 18.199], [-1.26, 7.888, 18.689], [-4.319, 10.759, 18.522], [-7.356, 13.768, 18.371], [1.602, 4.792, 18.601], [-5.309, 9.753, 20.637], [-8.368, 12.799, 20.563], [0.655, 3.783, 20.758], [-2.37, 6.798, 20.599], [-5.954, 12.19, 20.244], [3.113, 3.224, 20.657], [0.102, 6.224, 20.475], [-2.863, 9.283, 20.375], [-10.336, 10.746, 20.536], [-1.358, 1.777, 20.713], [-4.354, 4.769, 20.946], [-7.397, 7.817, 20.679], [-4.844, 7.32, 20.429], [-7.761, 10.394, 20.328], [1.18, 1.286, 20.566], [-1.796, 4.309, 20.547]]}, "structure_relaxed_in_r2scan": {"lattice_angstrom": [[4.002, 4.002, 0.0], [-12.007, 12.007, 0.0], [1.972, 1.632, 38.975]], "species": ["Ga", "Ga", "Hf", "Ga", "Ga", "Hf", "Ni", "Hf", "Ni", "Ni", "Hf", "Ni", "Ni", "Ni", "Ni", "Ni", "Be", "Ga", "Ni", "Ni", "Ni", "Ga", "Ga", "Ni", "Ni", "Ga", "Ni", "Hf", "Ni", "Hf", "Hf", "Ni", "Be", "Hf", "Hf", "Te", "Te", "Te", "Te", "Te", "Te", "Be", "Be", "Be", "Be", "Te", "Te", "Te", "Te", "Te", "Te", "Be", "Be", "Be", "Be", "Be", "Be", "Te", "Te", "Te", "Te", "Te", "Te", "Be", "Be", "Be", "Be", "Be", "Be", "Te", "Te", "Te", "Te", "Te", "Te", "Be", "Be", "Be", "Be", "Be", "Be", "Te", "Te", "Te", "Te", "Te", "Te", "Be", "Be", "Be", "Be", "Be", "Be", "Te", "Te", "Te", "Te", "Te", "Te", "Be", "Be", "Be", "Be", "Be", "Be", "Te", "Te", "Te", "Te", "Te", "Te", "Be", "Be", "Be", "Be", "Be", "Be", "Te", "Te", "Te", "Te", "Te", "Te", "Be", "Be", "Be", "Be", "Be", "Te", "Te", "Te", "Te", "Te", "Te", "Hf", "Be", "Hf", "Hf", "Hf", "Hf", "Ni", "Ni", "Ni", "Ni", "Ga", "Ga", "Ga", "Ni", "Ga", "Ni", "Ni", "Ni", "Ni", "Ni", "Ni", "Ni", "Ni", "Ni", "Ni", "Ni", "Ga", "Ga", "Ga", "Hf", "Hf", "Ga", "Hf", "Hf", "Ga", "Ga", "Ga", "Ga", "Ni", "Ni", "Ni", "Ni", "Hf", "Hf", "Hf", "Hf", "Ni", "Ni", "Ni", "Ni", "Ga", "Ga", "Ga", "Ga", "Ni", "Ni", "Ni", "Ni", "Hf", "Hf", "Hf", "Hf", "Ni", "Ni", "Ni", "Ni"], "cartesian_positions_angstrom": [[-3.772, 8.789, -16.201], [-0.777, 5.731, -16.051], [-8.689, 9.712, -16.326], [-6.796, 11.731, -16.187], [2.108, 2.628, -16.14], [-2.896, 3.834, -16.141], [-7.288, 14.094, -16.253], [-5.683, 6.74, -16.204], [-9.315, 12.234, -16.244], [1.557, 5.186, -15.997], [0.081, 0.583, -15.996], [-6.139, 9.405, -15.773], [-4.328, 11.174, -15.947], [-0.286, 3.28, -15.939], [-1.456, 8.095, -15.505], [-3.152, 6.436, -15.449], [-5.246, 10.416, -14.038], [-1.342, 2.257, -14.055], [-1.733, 4.808, -13.982], [-4.856, 7.965, -14.002], [-5.768, 12.644, -14.124], [-10.11, 11.158, -14.126], [-7.29, 8.234, -14.039], [-2.919, 9.768, -14.098], [1.172, 1.584, -13.985], [-4.302, 5.222, -13.808], [0.223, 6.75, -13.827], [-8.294, 13.415, -13.981], [-7.57, 10.708, -13.834], [0.916, 4.105, -13.678], [-2.361, 7.301, -13.105], [3.704, 3.965, -13.036], [-5.796, 6.649, -12.511], [-2.132, 3.918, -11.693], [-6.085, 11.914, -11.749], [-4.077, 9.636, -11.819], [-0.083, 5.895, -11.387], [0.073, 1.959, -11.369], [-8.017, 9.9, -11.367], [-8.092, 14.127, -11.206], [-4.005, 5.975, -10.96], [2.045, 5.942, -9.754], [-10.015, 10.149, -9.841], [1.972, 1.996, -9.778], [-1.708, 10.007, -9.215], [-5.961, 12.038, -8.644], [-2.005, 3.981, -8.538], [-5.992, 8.164, -8.493], [-2.039, 7.875, -8.438], [1.988, 3.978, -8.432], [-9.999, 12.047, -8.423], [-7.958, 8.018, -7.117], [-0.045, 7.998, -7.077], [-4.02, 8.024, -7.033], [-7.93, 12.015, -7.117], [-0.038, 4.0, -7.067], [4.009, 3.999, -7.016], [-8.0, 10.021, -5.681], [-7.994, 13.995, -5.66], [-3.998, 5.995, -5.644], [-4.013, 10.037, -5.654], [-0.003, 2.006, -5.648], [-0.001, 5.996, -5.658], [-2.001, 10.006, -4.245], [-6.004, 10.006, -4.245], [2.001, 6.004, -4.245], [-2.001, 6.004, -4.245], [-6.004, 14.008, -4.245], [2.001, 2.001, -4.245], [-6.004, 8.005, -2.83], [-6.004, 12.007, -2.83], [-2.001, 4.002, -2.83], [-2.001, 8.005, -2.83], [-10.006, 12.007, -2.83], [2.001, 4.002, -2.83], [0.0, 8.005, -1.415], [-4.002, 8.005, -1.415], [4.002, 4.002, -1.415], [0.0, 4.002, -1.415], [-4.002, 12.007, -1.415], [-8.005, 12.007, -1.415], [-4.002, 6.004, 0.0], [-4.002, 10.006, 0.0], [0.0, 2.001, 0.0], [0.0, 6.004, 0.0], [-8.005, 10.006, 0.0], [-8.005, 14.008, 0.0], [2.001, 6.004, 1.415], [-2.001, 6.004, 1.415], [-6.004, 14.008, 1.415], [2.001, 2.001, 1.415], [-2.001, 10.006, 1.415], [-6.004, 10.006, 1.415], [-2.001, 4.002, 2.83], [-2.001, 8.005, 2.83], [-10.006, 12.007, 2.83], [2.001, 4.002, 2.83], [-6.004, 8.005, 2.83], [-6.004, 12.007, 2.83], [4.002, 4.002, 4.245], [0.0, 4.002, 4.245], [-4.002, 12.007, 4.245], [-8.005, 12.007, 4.245], [0.0, 8.005, 4.245], [-4.002, 8.005, 4.245], [-0.007, 2.001, 5.648], [-0.011, 6.02, 5.657], [-8.01, 9.999, 5.647], [-8.019, 14.003, 5.658], [-3.992, 6.009, 5.666], [-3.979, 9.994, 5.648], [-10.018, 10.044, 7.059], [-5.993, 9.941, 7.013], [1.991, 5.952, 7.065], [-1.993, 6.042, 7.092], [-5.984, 5.987, 7.074], [1.974, 2.051, 7.095], [-5.953, 11.963, 8.342], [-1.996, 4.02, 8.448], [2.114, 3.998, 8.479], [-10.076, 12.022, 8.536], [-2.02, 8.064, 8.575], [-5.948, 7.964, 8.505], [-7.961, 11.847, 9.591], [0.092, 4.05, 9.685], [-3.999, 11.881, 9.753], [-3.952, 4.111, 9.88], [-4.019, 8.036, 10.067], [0.123, 6.029, 11.08], [-8.177, 9.906, 10.995], [-8.024, 13.56, 11.415], [0.174, 2.25, 11.44], [-4.398, 10.137, 11.415], [-3.878, 6.036, 11.483], [-10.327, 11.737, 11.708], [2.082, 5.737, 12.472], [-0.812, 5.335, 13.713], [-6.754, 11.195, 13.216], [-3.766, 8.227, 13.626], [2.182, 2.326, 13.783], [-7.208, 13.781, 13.881], [-0.432, 2.74, 14.034], [-4.22, 10.804, 13.983], [-3.411, 5.683, 14.062], [-5.833, 6.297, 13.977], [-8.762, 9.244, 13.81], [0.177, 0.25, 14.149], [-9.278, 11.787, 14.014], [-2.833, 3.31, 14.144], [-6.317, 8.71, 14.126], [-1.233, 7.879, 14.219], [1.692, 4.791, 14.308], [-7.67, 10.416, 15.586], [-2.889, 9.211, 15.891], [-1.703, 4.388, 15.984], [1.279, 1.306, 16.056], [0.093, 6.184, 16.048], [-5.966, 12.12, 15.533], [-4.752, 7.34, 15.898], [3.166, 3.232, 16.144], [-2.338, 6.777, 16.098], [-5.264, 9.772, 16.082], [-8.32, 12.825, 16.082], [-10.216, 10.687, 16.178], [-7.37, 7.853, 16.261], [0.697, 3.751, 16.289], [-1.309, 1.818, 16.387], [-4.308, 4.772, 16.408], [-5.867, 6.312, 18.322], [-8.814, 9.28, 18.346], [0.161, 0.268, 18.421], [-2.85, 3.266, 18.453], [-6.357, 8.745, 18.59], [-9.344, 11.774, 18.394], [-0.373, 2.785, 18.605], [-3.464, 5.684, 18.764], [-6.813, 11.256, 17.975], [2.147, 2.279, 18.398], [-0.922, 5.322, 18.318], [-3.802, 8.236, 18.21], [-1.242, 7.9, 18.756], [-4.309, 10.79, 18.536], [-7.334, 13.78, 18.349], [1.644, 4.806, 18.598], [-5.333, 9.749, 20.654], [-8.37, 12.806, 20.579], [0.647, 3.794, 20.78], [-2.374, 6.805, 20.68], [-5.956, 12.192, 20.26], [3.085, 3.222, 20.718], [0.095, 6.228, 20.509], [-2.872, 9.28, 20.407], [-10.34, 10.756, 20.546], [-1.364, 1.791, 20.76], [-4.363, 4.777, 21.031], [-7.411, 7.809, 20.757], [-4.835, 7.321, 20.461], [-7.754, 10.424, 20.318], [1.193, 1.318, 20.615], [-1.796, 4.327, 20.603]]}}], "notes_on_the_results": {"notes": ["in cells 1, 2 and 3 the two interfaces together are rich in the semiconductor's anions, as the search could choose among a face's endings and add atoms; a real contact with fewer to draw on could have another barrier", "in 2 of its 3 cells the two crystals have mixed, so the interface isn't abrupt: the barrier there is that of the mixed layer found, and not of the contact's own crystal and face, and the interface energy includes the heat of that reaction, as far as this thin cell and short search let it go", "the search could add or remove atoms at the chemical potentials given, as if from a reservoir, and the interface energy includes what that gained; had the two crystals been their only source, with pure elements left over, the same cells would give 1.12 J/m², or less if those elements reacted in turn"]}, "run_times": ["structure search with the learned potential PET-MAD, 5 runs (140 to 212 atoms): 633 to 1,174 s each on 16 vCPUs (AMD EPYC).", "r²SCAN relaxation in our DFT code, 2 runs (140 to 200 atoms): 146 to 430 s each on 16 vCPUs (AMD EPYC).", "r²SCAN single point in our DFT code (140 atoms): 1,289 s on 16 vCPUs (AMD EPYC).", "r²SCAN relaxation in our DFT code (212 atoms): 292 s on 60 vCPUs (AMD EPYC).", "r²SCAN single point in our DFT code, 2 runs (200 to 212 atoms): 187 to 275 s each on 60 vCPUs (AMD EPYC, Intel Xeon)."]}